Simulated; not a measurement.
{"case": "C in place of Ge or Si at the interface of Si on Si₀.₇₅Ge₀.₂₅(001)", "method": "The results below are calculated by density functional theory, and not measured. Each follows the name of its functional. The learned potential PET-MAD relaxed 248 starting structures. From its lowest, r²SCAN in our DFT code (PAW, 500 eV, Gaussian smearing of 0.1 eV) relaxed 12 to 0.02 eV/Å on a shifted 3×3 k-mesh, and gave the listed sites' values on 5×5. The cell keeps the clean superlattice's size. HSE06, also in our DFT code, ran on the whole cell at r²SCAN's structures. Its value is its difference from r²SCAN on 3×3, added to r²SCAN's. Taking that on 2×2 instead moves the energies and shifts that are given by up to 0.01 eV. Band edges are the bulk crystal's in the same functional, placed in the cell by the potential at its atoms. For the lower density, only each region's lowest site, and any undistorted rival of a distorted one, were relaxed again by r²SCAN in a wider cell, with spin where they had it and values on 2×2. The meshes leave a change of under about 0.03 eV between the densities unresolved. A site has spin only where a moment is given. Nothing has spin–orbit coupling.", "check_against_measurements": "Eight partition energies, of B, P and As between Si or Ge and SiGe and of Be and Zn at junctions on GaAs and InP, were compared with values worked out from measured concentrations, after scaling to the measured alloy where that differed. r²SCAN had the preferred side right in all eight and missed them by 0.05 eV (root mean square), and HSE06 by 0.07 eV, against 0.12 eV for guessing no preference. Arsenic was tested only against Ge, and the values on Si are means over two ordered alloys, of which that with 25% Ge gave P no preference. No measurement tested the segregation energies to the interface itself, the shifts, the offsets, any interstitial, any other dopant or host, or any other sort of junction.", "numerical_checks": "In 13 cases at such junctions, r²SCAN single points in VASP came within 0.02 eV of our DFT code's for one segregation energy each and any shift, and a finer k-mesh moved those by up to 0.02 eV. A longer search found no lower site for that energy. In eight more, with Li, Na, Cu, Br, Tl, Pb, Sc and Cd, r²SCAN in VASP came within 0.03 eV.", "limits": "This is one ordered interface at 0 K, with one dopant atom in each cell. It has no steps, dislocations, vacancies, clusters or second phases, which can dominate a real sample, and nothing tests whether so much of the dopant would dissolve.", "interface": "Calculated figures here are r²SCAN's, unless another method is named. The cell is a coherent (001) superlattice of 27 Å of Si₀.₇₅Ge₀.₂₅ and 27 Å of Si, in the diamond structure, at r²SCAN's lattice constant of Si₀.₇₅Ge₀.₂₅ (a = 5.495 Å). The Si is stretched by 0.9% in the plane. The Si₀.₇₅Ge₀.₂₅ is an ordered stand-in for the random alloy, in which every atom has one Ge and three Si neighbours. Its planes come in pairs, alternately of pure Si and half Ge, and it ends at both faces in one plane of pure Si. The atoms and the period were relaxed in r²SCAN from the ideal lattice's sites. No intermixed or stepped interface was tried, and there are no dislocations.", "definitions": "The segregation energy is that of the cell with C on the lowest site found at the interface, less that with it on the lowest found in one side's interior, both in place of Ge or Si. It is negative where the dopant prefers the interface, which reaches from about 3.7 Å under the boundary to 2.7 Å over it. The boundary is the height at which Si₀.₇₅Ge₀.₂₅, below, meets Si. The energies in sites count from that lowest site at the interface. Every cell is neutral and has one dopant, so in an interior too the dopants form a sheet. Its carriers can pass to the other side, 1 to 2 nm away, so that reference isn't a bulk crystal's at a set Fermi level. The shift is the rise that the dopant gives to the bands of Si against those of Si₀.₇₅Ge₀.₂₅, from the electrostatic potential at each side's deep atoms, followed along its slope to the boundary. Only one of the cell's two interfaces is doped. An offset is the edge of Si less that of Si₀.₇₅Ge₀.₂₅. C was also tried as an interstitial, with DFT only where the potential put that near the lowest. Sites that replace different atoms are compared at the chemical potentials that the crystals Si₃Ge and Si set.", "warnings": ["The alloy is one ordered arrangement. In r²SCAN two such alloys on Si departed from a steady trend with Ge by about 0.1 eV in the conduction offset and 0.06 eV in donors' energies, so smaller values needn't have a random alloy's sign."], "dopant_density_in_1e14_per_cm2": 1.66, "segregation_energy_eV": {"from the interior of Si₀.₇₅Ge₀.₂₅": {"r2SCAN": -0.09, "HSE06": -0.08}, "from the interior of Si": {"r2SCAN": -0.04, "HSE06": -0.04}}, "band_offset_shift_eV": {"r2SCAN": 0.01, "HSE06": 0.0}, "lowest_site_at_the_interface": {"relaxed_in": "r2SCAN", "place": "the second atomic layer of Si", "sort": "in place of Si", "height_over_the_boundary_A": 2.0, "neighbours": "4 Si at 2.03 to 2.04 Å", "replaces_atom": 85}, "partition_energy_eV": {"inside Si less inside Si₀.₇₅Ge₀.₂₅": {"r2SCAN": -0.05, "HSE06": -0.04}}, "band_offsets_eV": {"r2SCAN": {"clean": {"valence": -0.06, "conduction": -0.06}, "doped": {"valence": -0.05, "conduction": -0.05}}, "HSE06": {"clean": {"valence": -0.09, "conduction": -0.06}, "doped": {"valence": -0.09, "conduction": -0.06}}}, "at_a_lower_density_in_r2SCAN": {"dopant_density_in_1e14_per_cm2": 0.41, "segregation_energy_eV": {"from the interior of Si₀.₇₅Ge₀.₂₅": -0.06, "from the interior of Si": -0.04}, "band_offset_shift_eV": 0.0, "neighbours_at_the_interface": "4 Si at 2.02 to 2.03 Å"}, "sites": [{"relaxed_in": "r2SCAN", "place": "the interior of Si₀.₇₅Ge₀.₂₅", "sort": "in place of Si", "height_over_the_boundary_A": -15.8, "neighbours": "3 Si at 2.02 to 2.03 Å and 1 Ge at 2.15 Å", "replaces_atom": 33, "counts_as_the_interface": false, "energy_eV": {"r2SCAN": 0.14}}, {"relaxed_in": "r2SCAN", "place": "the interior of Si₀.₇₅Ge₀.₂₅", "sort": "in place of Ge", "height_over_the_boundary_A": -14.5, "neighbours": "3 Si at 2.01 to 2.02 Å and 1 Ge at 2.15 Å", "replaces_atom": 37, "counts_as_the_interface": false, "energy_eV": {"r2SCAN": 0.09, "HSE06": 0.08}}, {"relaxed_in": "r2SCAN", "place": "the sixth atomic layer of Si₀.₇₅Ge₀.₂₅", "sort": "in place of Ge", "height_over_the_boundary_A": -7.5, "neighbours": "3 Si at 2.02 Å and 1 Ge at 2.15 Å", "replaces_atom": 57, "counts_as_the_interface": false, "energy_eV": {"r2SCAN": 0.1}}, {"relaxed_in": "r2SCAN", "place": "the third atomic layer of Si₀.₇₅Ge₀.₂₅", "sort": "in place of Si", "height_over_the_boundary_A": -3.5, "neighbours": "3 Si at 2.01 to 2.02 Å and 1 Ge at 2.15 Å", "replaces_atom": 71, "counts_as_the_interface": true, "energy_eV": {"r2SCAN": 0.07}, "band_offset_shift_eV": {"r2SCAN": -0.01}}, {"relaxed_in": "r2SCAN", "place": "the first atomic layer of Si₀.₇₅Ge₀.₂₅", "sort": "in place of Si", "height_over_the_boundary_A": -0.7, "neighbours": "3 Si at 2.01 to 2.03 Å and 1 Ge at 2.16 Å", "replaces_atom": 77, "counts_as_the_interface": true, "energy_eV": {"r2SCAN": 0.15}, "band_offset_shift_eV": {"r2SCAN": 0.01}}, {"relaxed_in": "r2SCAN", "place": "the first atomic layer of Si", "sort": "in place of Si", "height_over_the_boundary_A": 0.7, "neighbours": "4 Si at 2.04 Å", "replaces_atom": 81, "counts_as_the_interface": true, "energy_eV": {"r2SCAN": 0.03, "HSE06": 0.04}, "band_offset_shift_eV": {"r2SCAN": 0.0, "HSE06": 0.0}}, {"relaxed_in": "r2SCAN", "place": "the second atomic layer of Si", "sort": "in place of Si", "height_over_the_boundary_A": 2.0, "neighbours": "4 Si at 2.04 Å", "replaces_atom": 87, "counts_as_the_interface": true, "energy_eV": {"r2SCAN": 0.07}, "band_offset_shift_eV": {"r2SCAN": 0.01}}, {"relaxed_in": "r2SCAN", "place": "the second atomic layer of Si", "sort": "in place of Si", "height_over_the_boundary_A": 2.0, "neighbours": "4 Si at 2.03 to 2.04 Å", "replaces_atom": 85, "counts_as_the_interface": true, "energy_eV": {"r2SCAN": 0.0, "HSE06": 0.0}, "band_offset_shift_eV": {"r2SCAN": 0.01, "HSE06": 0.0}}, {"relaxed_in": "r2SCAN", "place": "the interior of Si", "sort": "in place of Si", "height_over_the_boundary_A": 12.8, "neighbours": "4 Si at 2.04 Å", "replaces_atom": 117, "counts_as_the_interface": false, "energy_eV": {"r2SCAN": 0.04, "HSE06": 0.04}}], "change_in_an_electrons_potential_energy": {"about": "In r²SCAN, with the dopant on that lowest site: the median over the other atoms in slices of 4 Å, against the deep atoms of Si₀.₇₅Ge₀.₂₅.", "height_over_the_boundary_A": [-25, -22, -19, -14, -10, -6, -2, 2, 6, 10, 14, 18, 22, 26], "eV": [0.0, 0.0, 0.0, 0.0, 0.0, 0.0, 0.03, -0.02, 0.03, 0.0, 0.0, 0.0, 0.0, 0.0]}, "structures": {"about": "Cartesian positions in Å, both relaxed in r²SCAN. The doped one has the lowest site at the interface, and began from PET-MAD's relaxed structure. Atoms count from 1.", "cell": [[7.7711, 0.0, 0.0], [0.0, 7.7711, 0.0], [0.0, 0.0, 54.504]], "boundary_z": 27.49, "clean": ["Si 3.889 1.916 0.688", "Si 0.004 5.802 0.689", "Si 3.889 5.855 0.688", "Si 0.003 1.969 0.688", "Ge -0.028 0.000 2.053", "Ge 3.858 3.886 2.053", "Si 3.914 0.000 2.068", "Si 0.029 3.886 2.067", "Ge 1.962 0.000 3.456", "Ge 5.848 3.885 3.457", "Si 5.813 0.000 3.469", "Si 1.928 3.885 3.469", "Si 1.944 1.959 4.836", "Si 5.830 5.844 4.836", "Si 1.944 5.811 4.836", "Si 5.830 1.926 4.836", "Si 3.887 1.922 6.182", "Si 0.001 5.807 6.182", "Si 3.887 5.848 6.182", "Si 0.001 1.963 6.182", "Ge -0.022 -0.001 7.554", "Ge 3.863 3.885 7.553", "Si 3.906 0.000 7.556", "Si 0.021 3.885 7.557", "Ge 1.964 0.000 8.957", "Ge 5.849 3.885 8.956", "Si 5.809 -0.001 8.958", "Si 1.924 3.885 8.958", "Si 1.942 1.961 10.330", "Si 5.828 5.847 10.330", "Si 1.942 5.809 10.330", "Si 5.828 1.923 10.330", "Si 3.885 1.923 11.676", "Si -0.001 5.808 11.676", "Si 3.885 5.848 11.676", "Si -0.001 1.962 11.676", "Ge -0.023 -0.001 13.049", "Ge 3.862 3.885 13.049", "Si 3.903 0.000 13.050", "Si 0.018 3.885 13.050", "Ge 1.962 0.001 14.452", "Ge 5.848 3.886 14.452", "Si 5.807 0.000 14.451", "Si 1.921 3.886 14.451", "Si 1.941 1.963 15.825", "Si 5.825 5.848 15.825", "Si 1.940 5.809 15.825", "Si 5.826 1.924 15.824", "Si 3.883 1.924 17.171", "Si -0.003 5.810 17.170", "Si 3.883 5.848 17.171", "Si -0.003 1.963 17.170", "Ge -0.023 0.000 18.544", "Ge 3.862 3.886 18.544", "Si 3.902 0.001 18.543", "Si 0.016 3.886 18.543", "Ge 1.963 0.001 19.948", "Ge 5.847 3.886 19.947", "Si 5.805 0.001 19.944", "Si 1.919 3.886 19.944", "Si 1.940 1.965 21.319", "Si 5.826 5.849 21.319", "Si 1.940 5.808 21.319", "Si 5.825 1.923 21.319", "Si 3.882 1.927 22.665", "Si -0.003 5.813 22.665", "Si 3.882 5.846 22.665", "Si -0.003 1.960 22.665", "Ge -0.020 0.001 24.044", "Ge 3.865 3.887 24.044", "Si 3.900 0.001 24.032", "Si 0.014 3.886 24.032", "Ge 1.969 0.000 25.447", "Ge 5.855 3.885 25.448", "Si 5.799 0.000 25.433", "Si 1.913 3.886 25.433", "Si 1.939 1.969 26.813", "Si 5.825 5.856 26.812", "Si 1.939 5.802 26.813", "Si 5.825 1.916 26.813", "Si 3.882 1.950 28.161", "Si -0.003 5.835 28.162", "Si 3.882 5.821 28.161", "Si -0.003 1.936 28.161", "Si 0.005 0.000 29.520", "Si 3.891 3.885 29.520", "Si 3.876 0.000 29.507", "Si -0.009 3.886 29.508", "Si 1.943 0.000 30.871", "Si 5.829 3.885 30.871", "Si 5.824 0.000 30.859", "Si 1.938 3.885 30.859", "Si 1.941 1.946 32.217", "Si 5.827 5.831 32.217", "Si 1.941 5.825 32.217", "Si 5.827 1.940 32.217", "Si 3.884 1.944 33.569", "Si -0.001 5.829 33.568", "Si 3.884 5.827 33.568", "Si -0.002 1.942 33.569", "Si 0.000 0.000 34.921", "Si 3.885 3.886 34.921", "Si 3.883 0.000 34.919", "Si -0.002 3.886 34.919", "Si 1.942 0.000 36.273", "Si 5.828 3.885 36.273", "Si 5.827 0.000 36.271", "Si 1.941 3.885 36.271", "Si 1.942 1.943 37.624", "Si 5.827 5.829 37.623", "Si 1.942 5.828 37.623", "Si 5.827 1.942 37.623", "Si 3.885 1.943 38.975", "Si -0.001 5.828 38.975", "Si 3.885 5.828 38.975", "Si -0.001 1.943 38.975", "Si 0.000 0.000 40.326", "Si 3.885 3.885 40.327", "Si 3.885 0.000 40.327", "Si -0.001 3.886 40.327", "Si 1.942 0.000 41.678", "Si 5.828 3.886 41.678", "Si 5.828 0.000 41.678", "Si 1.943 3.886 41.678", "Si 1.943 1.943 43.030", "Si 5.828 5.828 43.030", "Si 1.943 5.829 43.030", "Si 5.828 1.943 43.030", "Si 3.886 1.943 44.381", "Si 0.000 5.828 44.381", "Si 3.886 5.829 44.381", "Si 0.000 1.943 44.382", "Si 0.000 0.000 45.732", "Si 3.886 3.886 45.732", "Si 3.886 0.000 45.734", "Si 0.001 3.886 45.734", "Si 1.942 0.001 47.084", "Si 5.828 3.886 47.084", "Si 5.830 0.001 47.085", "Si 1.945 3.886 47.086", "Si 1.944 1.942 48.437", "Si 5.829 5.828 48.436", "Si 1.944 5.830 48.436", "Si 5.829 1.944 48.436", "Si 3.887 1.941 49.788", "Si 0.001 5.826 49.788", "Si 3.887 5.831 49.788", "Si 0.001 1.946 49.788", "Si -0.001 0.001 51.133", "Si 3.885 3.886 51.133", "Si 3.890 0.000 51.146", "Si 0.004 3.886 51.146", "Si 1.938 0.000 52.485", "Si 5.823 3.886 52.485", "Si 5.837 0.000 52.498", "Si 1.952 3.886 52.497", "Si 1.946 1.936 53.843", "Si 5.832 5.821 53.844", "Si 1.946 5.836 53.843", "Si 5.831 1.950 53.844"], "doped": ["Si 3.863 1.916 0.690", "Si -0.023 5.802 0.690", "Si 3.863 5.855 0.690", "Si -0.023 1.970 0.690", "Ge -0.053 0.000 2.061", "Ge 3.833 3.886 2.061", "Si 3.889 0.000 2.075", "Si 0.003 3.886 2.075", "Ge 1.937 0.000 3.471", "Ge 5.823 3.885 3.471", "Si 5.788 0.000 3.483", "Si 1.903 3.885 3.483", "Si 1.920 1.959 4.856", "Si 5.805 5.845 4.856", "Si 1.920 5.812 4.856", "Si 5.805 1.926 4.856", "Si 3.862 1.922 6.209", "Si -0.023 5.808 6.209", "Si 3.862 5.849 6.209", "Si -0.023 1.963 6.209", "Ge -0.046 0.000 7.588", "Ge 3.840 3.885 7.586", "Si 3.883 0.000 7.590", "Si -0.003 3.885 7.590", "Ge 1.941 0.000 8.997", "Ge 5.826 3.886 8.996", "Si 5.786 0.000 8.998", "Si 1.901 3.886 8.997", "Si 1.920 1.963 10.377", "Si 5.805 5.847 10.376", "Si 1.920 5.809 10.377", "Si 5.805 1.925 10.376", "Si 3.863 1.925 11.730", "Si -0.023 5.809 11.728", "Si 3.863 5.847 11.730", "Si -0.023 1.964 11.728", "Ge -0.044 0.001 13.105", "Ge 3.842 3.886 13.112", "Si 3.883 0.001 13.108", "Si -0.003 3.886 13.109", "Ge 1.941 0.002 14.514", "Ge 5.830 3.888 14.521", "Si 5.787 0.002 14.514", "Si 1.899 3.887 14.520", "Si 1.918 1.961 15.897", "Si 5.808 5.853 15.897", "Si 1.918 5.814 15.896", "Si 5.808 1.922 15.897", "Si 3.863 1.924 17.245", "Si -0.022 5.819 17.254", "Si 3.863 5.853 17.245", "Si -0.022 1.958 17.254", "Ge -0.042 0.004 18.651", "Ge 3.842 3.888 18.617", "Si 3.883 0.003 18.627", "Si -0.003 3.889 18.621", "Ge 1.956 0.005 20.054", "Ge 5.826 3.890 20.025", "Si 5.773 0.005 20.049", "Si 1.902 3.890 20.023", "Si 1.928 1.983 21.418", "Si 5.794 5.839 21.416", "Si 1.928 5.798 21.417", "Si 5.794 1.942 21.417", "Si 3.861 1.963 22.791", "Si -0.025 5.810 22.748", "Si 3.861 5.818 22.790", "Si -0.025 1.971 22.748", "Ge -0.044 0.005 24.111", "Ge 3.842 3.891 24.257", "Si 3.878 0.005 24.103", "Si -0.007 3.890 24.125", "Ge 1.946 0.004 25.504", "Ge 5.903 3.889 25.624", "Si 5.776 0.003 25.493", "Si 1.820 3.889 25.610", "Si 1.861 1.913 26.936", "Si 5.845 5.916 26.935", "Si 1.861 5.865 26.935", "Si 5.844 1.861 26.935", "Si 3.854 1.941 28.190", "Si -0.032 6.096 28.378", "Si 3.854 5.838 28.190", "Si -0.032 1.682 28.378", "C -0.023 0.005 29.527", "Si 3.862 3.889 29.528", "Si 3.850 0.004 29.520", "Si -0.037 3.889 29.509", "Si 1.661 0.003 30.670", "Si 5.814 3.889 30.858", "Si 6.052 0.003 30.663", "Si 1.896 3.888 30.846", "Si 1.856 1.899 32.111", "Si 5.855 5.882 32.113", "Si 1.856 5.878 32.110", "Si 5.855 1.895 32.113", "Si 3.855 1.880 33.412", "Si -0.029 5.833 33.526", "Si 3.855 5.896 33.413", "Si -0.029 1.944 33.526", "Si -0.028 0.003 34.871", "Si 3.857 3.888 34.732", "Si 3.855 0.002 34.842", "Si -0.030 3.888 34.862", "Si 1.921 0.002 36.207", "Si 5.771 3.888 36.163", "Si 5.792 0.002 36.205", "Si 1.943 3.888 36.163", "Si 1.928 1.955 37.543", "Si 5.786 5.821 37.542", "Si 1.928 5.820 37.542", "Si 5.786 1.954 37.542", "Si 3.857 1.948 38.913", "Si -0.028 5.818 38.887", "Si 3.857 5.827 38.913", "Si -0.028 1.956 38.888", "Si -0.028 0.001 40.239", "Si 3.858 3.887 40.270", "Si 3.858 0.002 40.264", "Si -0.028 3.887 40.259", "Si 1.910 0.001 41.611", "Si 5.803 3.887 41.621", "Si 5.807 0.001 41.611", "Si 1.913 3.887 41.621", "Si 1.913 1.942 42.974", "Si 5.804 5.832 42.974", "Si 1.913 5.832 42.974", "Si 5.804 1.942 42.974", "Si 3.859 1.941 44.329", "Si -0.027 5.830 44.335", "Si 3.859 5.832 44.329", "Si -0.027 1.943 44.335", "Si -0.027 0.001 45.692", "Si 3.859 3.887 45.685", "Si 3.860 0.001 45.691", "Si -0.026 3.887 45.692", "Si 1.916 0.001 47.048", "Si 5.800 3.886 47.046", "Si 5.803 0.001 47.050", "Si 1.919 3.886 47.048", "Si 1.918 1.943 48.406", "Si 5.802 5.828 48.406", "Si 1.918 5.830 48.406", "Si 5.802 1.945 48.406", "Si 3.860 1.941 49.764", "Si -0.025 5.826 49.763", "Si 3.860 5.831 49.764", "Si -0.025 1.946 49.763", "Si -0.027 0.001 51.115", "Si 3.858 3.886 51.116", "Si 3.864 0.001 51.128", "Si -0.022 3.886 51.128", "Si 1.911 0.000 52.474", "Si 5.797 3.886 52.474", "Si 5.811 0.000 52.486", "Si 1.925 3.886 52.486", "Si 1.920 1.936 53.838", "Si 5.805 5.822 53.838", "Si 1.920 5.836 53.838", "Si 5.806 1.950 53.838"]}, "run_times": ["r²SCAN relaxation in our DFT code, 13 runs (160 atoms): 93 to 165 s each on 16 vCPUs (AMD EPYC).", "search of the dopant's sites with the learned potential PET-MAD (160 atoms): 679 s on 16 vCPUs (AMD EPYC).", "r²SCAN single point in our DFT code, 22 runs (2 to 160 atoms): 8 to 212 s each on 16 vCPUs (AMD EPYC).", "HSE06 single point in our DFT code, 5 runs (160 atoms): 123 to 148 s each on 32 vCPUs (AMD EPYC).", "HSE06 single point in our DFT code, 7 runs (2 to 160 atoms): 9 to 118 s each on 16 vCPUs (AMD EPYC).", "r²SCAN relaxation in our DFT code, 4 runs (640 atoms): 274 to 1,151 s each on 60 vCPUs (AMD EPYC, Intel Xeon).", "r²SCAN single point in our DFT code, 4 runs (640 atoms): 230 to 450 s each on 32 vCPUs (AMD EPYC).", "r²SCAN band edges of a bulk crystal in our DFT code, 4 runs (2 to 8 atoms): 5 to 10 s each on 16 vCPUs (AMD EPYC).", "HSE06 band edges of a bulk crystal in our DFT code, 2 runs (2 to 8 atoms): 11 to 12 s each on 16 vCPUs (AMD EPYC)."]}